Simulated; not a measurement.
{"formula": "YCo4Sb2", "space_group": "P4_2/mnm", "property": "relaxed structure and formation energy", "method": {"name": "r²SCAN", "program": "dft", "known_error": "On magnetic metals in our tests, it missed measured formation enthalpies by 0.08 eV per atom and volumes by 2% on average. Its competing phases and elements may have used any of our builds. Put on one zero, their energies agreed within 0.13 meV per atom in nine of ten, but about one magnetic run in fifty ended in another state."}, "notes": ["A learned potential took the relaxation's first steps, and DFT finished it. No distortion of lower symmetry was looked for, except any that an order of spins or orbitals brings, so the crystal may be unstable against one.", "The values with spin–orbit coupling rest on a further run, with no atom moved and the spins started along c. All the others leave it out.", "The hull is built from a list of measured and predicted phases of these elements, in the same method. Most of those were relaxed by a learned potential and then loosely by DFT, which in a few left the potential's cell as it was.", "In our tests the cohesive energies of 22 transition metals missed by 0.4 eV per atom on average, and a compound carries its elements' errors in proportion.", "The states at the Fermi level are averaged over about 0.1 eV.", "The formation energy is relative to hcp Y (ferromagnetic in r²SCAN, unlike the real metal; the moments lower that metal by about 40 meV per Y atom), ferromagnetic fcc Co (lower in r²SCAN than its usual form) and rhombohedral Sb.", "Our list of phases has no other structure of this formula, so none was compared.", "r²SCAN puts the magnetic metals Cr, Fe and Co too low in energy beside many of their compounds, so one that has been made can seem unstable, most of all where that element is among its competing phases. In our tests, the formation energies of CoSb, Co₂P, Zr₂Co, HfCo₂, FeGe, FeSi and Cr₃Si lay about 0.1 to 0.2 eV per atom above measured ones, but those of Pt's alloys with Cr or Fe (CrPt₃, FePt, FePt₃ and Fe₃Pt) lay about as far below.", "r²SCAN can give a metal moments that are too large, or that the real one lacks, and can choose the wrong order."], "values": {"formation_energy_eV_per_atom": -0.2, "energy_above_hull_meV_per_atom": 227, "cohesive_energy_eV_per_atom": 4.22, "band_gap_eV": 0.0, "states_at_fermi_level_per_eV_per_atom": 0.46, "unenhanced_sommerfeld_coefficient_mJ_per_K2_per_mol_of_atoms": 1.09, "density_g_per_cm3": 8.12, "volume_Å3_per_atom": 16.6, "magnetic_order": "ferromagnetic", "kind_of_order_is_decided_in_this_method": true, "net_moment_μB_per_formula_unit": 6.23, "formation_energy_with_spin_orbit_eV_per_atom": -0.198, "band_gap_with_spin_orbit_eV": 0.0, "states_at_fermi_level_with_spin_orbit_per_eV_per_atom": 0.46, "dimensions_of_bonding": 3, "is_polar": false, "nearest_neighbours_Å": {"Co–Co": 2.39, "Co–Sb": 2.57, "Y–Sb": 3.04}, "neighbours": {"Y": "6 Sb (2 at 3.04 and 4 at 3.08 Å) and 12 Co (4 at 3.28 and 8 at 3.51 Å)", "Co": "6 Co (1 at 2.39, 4 at 2.64 and 1 at 3.01 Å), 3 Sb (1 at 2.57 and 2 at 2.59 Å) and 3 Y (1 at 3.28 and 2 at 3.51 Å) [1 more Sb at 3.29 Å]", "Sb": "6 Co (2 at 2.57 and 4 at 2.59 Å) and 3 Y (1 at 3.04 and 2 at 3.08 Å)"}, "lowest_mixture_of_other_formulas": [{"formula": "Co", "share_of_atoms": 0.524}, {"formula": "YSb", "space_group": "Fm-3m", "share_of_atoms": 0.286, "formation_energy_eV_per_atom": -1.399, "structure_is_from": "the Materials Project"}, {"formula": "CoSb3", "space_group": "Im-3", "share_of_atoms": 0.191, "formation_energy_eV_per_atom": -0.142, "structure_is_from": "the Materials Project"}], "energy_above_that_mixture_meV_per_atom": 227}, "structure": {"cell": {"a": 7.571, "c": 4.053}, "sites": [["Y", "2a", 0, 0, 0], ["Co", "8i", 0.1317, 0.587, 0], ["Sb", "4f", 0.2835, 0.2835, 0]], "relaxed_in": "r²SCAN", "before_relaxation": {"source": "a guess, made by putting other elements into a known structure and scaling its cell", "space_group": "P4_2/mnm", "cell": {"a": 7.578, "c": 3.931}, "sites": [["Y", "2a", 0, 0, 0], ["Co", "8i", 0.1531, 0.5883, 0], ["Sb", "4f", 0.2817, 0.2817, 0]]}}, "run_times": {"relaxation_and_ground_state": ["The learned potential PET-OMat, first guess at the structure, which DFT may not use (14 atoms): 11 s on 4 vCPUs (AMD EPYC).", "r²SCAN single point, 5 runs: from 13 s (14 atoms, 160 k-points, light settings) to 70 s (28 atoms, 24 k-points, spin-polarised) on 4 vCPUs (Intel Xeon), summing to 3.1 min.", "r²SCAN single point, 19 runs (spin-polarised): from 11 s (14 atoms, 160 k-points, light settings) to 2.8 min (28 atoms, 96 k-points, light settings) on 16 vCPUs (Intel Xeon), summing to 18 min.", "r²SCAN relaxation, 5 runs (spin-polarised): from 45 s (14 atoms, 180 k-points, 6 steps) to 1.7 min (14 atoms, 160 k-points, 7 steps) on 16 vCPUs, summing to 6.2 min.", "r²SCAN single point with band energies (14 atoms, 384 k-points, bands at 118 k-points, spin-polarised): 59 s on 16 vCPUs (Intel Xeon).", "r²SCAN single point with density of states (14 atoms, 108 k-points, 864-point k-mesh for the density of states, spin-polarised): 40 s on 16 vCPUs (Intel Xeon).", "r²SCAN+SOC single point with density of states (14 atoms, 108 k-points, 864-point k-mesh for the density of states): 1.8 min on 16 vCPUs (Intel Xeon).", "Together these used 7.5 vCPU-hours."]}}